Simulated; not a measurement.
{"material": "Pm-3m MgAg(110) on Pm-3m ThRh₃(110)", "family": "joints between two conductors", "design": {"substrate": "ThRh3", "film": "MgAg", "fit": 1}, "method": "One abrupt interface between two stoichiometric slabs in vacuum, at 0 K, with the film strained to the substrate. Indices are on the axes of each space group's standard setting. Each crystal was relaxed beforehand in r²SCAN+rVV10 in VASP. The learned potential PET-MAD ranked its faces and endings, and with D3 chose the arrangement, and but for magnetic metals and some other magnets set the film's thinning and inner displacements and each slab's far face, which DFT holds as they are. r²SCAN+rVV10 in our DFT code (PAW, 480 eV, dipole correction) relaxed up to 6 Å on each side of the interface, and the same atoms of each slab alone, for up to three pairs of endings. The values are those of the pair with the highest work of separation less the cost of its two cuts, which is the potential's less what the bare slabs gain in DFT.", "check_against_measurements": {"summary": "The works were compared with published values for 30 pairs. The 6 pairs of solid elements, whose values rest on estimated surface energies, were 0.27 J/m² off (root mean square), but the 24 of a metal on a carbide, nitride or boride, mostly measured as liquid drops and then raised by 28% (the median by which the solid metals' calculated surface energies exceed their liquids' measured surface tensions), were 1.3 J/m² too high on average, and their differences hardly beat predicting none (1.15 against 1.26 J/m²). The work functions of 41 faces, nearly all of elements, were 0.31 eV off, and 0.11 eV too low on average. Works between other compounds, and the distance, are unchecked. About a fifth of the library was added after this comparison: most of its magnets, ordered alloys and semimetals, every crystal of over 24 atoms, and those with Pr, Nd or a noble gas.", "properties": {"work of separation": {"bar": "missed, with an error in a change of 1.18 J/m², against a bar of 0.45 and 1.44 for predicting no change", "least_change_taken_as_resolved": "1.45 J/m²"}, "contact potential": {"bar": "missed, with an error in a change of 0.41 eV, against a bar of 0.30 and 0.82 for predicting no change", "least_change_taken_as_resolved": "0.45 eV"}}}, "warnings": ["Nothing tests how far the two crystals would react in time, or whether this interface could be grown. Other faces, endings or oxygen contents can give very different values."], "caution": "Some of these results are doubtful; see the notes after them.", "substrate": {"formula": "ThRh3", "space_group": "Pm-3m", "lattice_lengths_A": [4.095, 4.095, 4.095], "face": "(110)", "cells_in_the_ending": 1, "outer_planes_before_relaxing": "Rh₂, ThRh at 1.4 Å, Rh₂ at 2.9 Å", "on_the_relaxed_bare_face": "each element's outermost atom lies at a depth of 0.0 Å for Rh and 1.0 Å for Th", "bare_work_function_eV": 4.29}, "film": {"formula": "MgAg", "space_group": "Pm-3m", "lattice_lengths_A": [3.286, 3.286, 3.286], "face": "(110)", "cells_in_the_ending": 1, "outer_planes_before_relaxing": "MgAg, MgAg at 2.3 Å", "on_the_relaxed_bare_face": "each element's outermost atom lies at a depth of 0.0 Å for Mg and 0.2 Å for Ag", "note": "The lattice lengths are the unstrained crystal's, and the bare levels the strained film's.", "bare_work_function_eV": 4.06}, "fit": "3 cells of MgAg(110) on 2 of ThRh₃(110), with [1-11] along [1-10], in 47.4 Å² and 62 atoms; the film is strained by +1.8% and +1.8% in the plane and −1.0% along its normal", "values": {"work_of_separation_J_per_m2": 3.17, "shortest_distance_across_A": 2.56, "contact_potential_eV": -0.23}, "standard_errors": {}, "definitions": {"work_of_separation_J_per_m2": "The energy to part the interface into two relaxed slabs, with the film still strained.", "shortest_distance_across_A": "The shortest distance between an atom of the substrate and one of the film.", "contact_potential_eV": "The film's work function less the substrate's, on the bare faces that join."}, "search": ["the learned potential PET-MAD, with D3's dispersion, relaxed 30 placings of 3 pairs of endings, and has a work of separation of 3.50 J/m² for this one", "ThRh₃ ends, before relaxing and in one cell of its face, in Rh₂, ThRh at 1.4 Å, Rh₂ at 2.9 Å", "MgAg ends, before relaxing and in one cell of its face, in MgAg, MgAg at 2.3 Å"], "other_endings": ["in the same DFT with ThRh₃ ending in Rh, ThRh at 1.4 Å, Rh₂ at 2.9 Å (the cut goes through a plane of Rh₂, and leaves it partly filled, with Rh), which ranks 0.63 J/m² behind: contact potential +0.13 eV and work of separation 2.58 J/m², with a bare work function of 3.93 eV for ThRh₃ and Ag–Rh nearest across (its joined cell's furthest atom, of Rh, moved 1.94 Å; less sure, for a rearranged joined cell and a rearranged bare slab)", "in the same DFT with ThRh₃ ending in ThRh, Rh₂ at 1.4 Å, ThRh at 2.9 Å, which ranks 1.11 J/m² behind: contact potential +0.78 eV and work of separation 2.07 J/m², with a bare work function of 3.28 eV for ThRh₃ and Mg–Rh nearest across (its joined cell's furthest atom, of Mg, moved 1.83 Å; less sure, for a rearranged joined cell and the start of a reaction or of mixing)"], "bonding": "shortest distance across 2.56 Å (Mg–Rh, the film's atom first); contacts within 1.17 times their covalent radii and 0.7 Å of both atoms' shortest: Mg–Rh 23.2 per nm² at 2.56–3.16 Å, Ag–Rh 14.8 per nm² at 2.65–3.27 Å, Ag–Th 4.2 per nm² at 3.27–3.38 Å", "structure": {"cell_A": [[0.0, 5.791, 0.0], [-8.19, 0.0, 0.0], [0.0, 0.0, 34.56]], "symbols": "Th Rh Rh Rh Th Rh Rh Rh Th Rh Rh Rh Th Rh Rh Rh Th Rh Rh Rh Th Rh Rh Rh Th Rh Rh Rh Th Rh Rh Rh Mg Ag Mg Ag Mg Ag Mg Ag Mg Ag Mg Ag Mg Ag Mg Ag Mg Ag Mg Ag Mg Ag Mg Ag Mg Ag Mg Ag Mg Ag", "substrate_atoms": 32, "positions_from_the_learned_potential_A": [[-4.09, 0.0, 6.77], [-4.1, 2.89, 6.82], [-2.05, 1.41, 8.08], [-2.05, 4.37, 8.08], [-4.1, 2.9, 9.57], [-4.1, 5.79, 9.57], [-2.05, 4.34, 11.03], [-2.05, 1.45, 11.03], [-4.1, 0.0, 12.46], [-4.1, 2.9, 12.45], [-2.04, 1.47, 13.87], [-2.04, 4.32, 13.88], [-4.07, 2.89, 15.38], [-4.11, 5.79, 15.3], [-2.1, 4.29, 16.69], [-2.05, 1.15, 16.63], [-8.19, 0.0, 6.77], [-0.0, 2.89, 6.82], [-6.14, 1.41, 8.08], [-6.14, 4.37, 8.08], [-0.0, 2.9, 9.57], [-0.0, 5.79, 9.57], [-6.14, 4.34, 11.03], [-6.14, 1.45, 11.03], [-8.19, 0.0, 12.47], [-0.0, 2.9, 12.45], [-6.15, 1.46, 13.88], [-6.16, 4.32, 13.88], [-0.02, 2.9, 15.43], [-8.18, 0.0, 15.35], [-6.14, 4.52, 16.64], [-6.13, 1.56, 16.68], [-1.91, 2.43, 27.79], [-1.91, 5.33, 27.6], [-0.54, 4.36, 25.42], [-3.28, 3.39, 25.49], [-1.91, 2.43, 23.18], [-1.91, 5.32, 23.18], [-0.44, 4.26, 20.97], [-3.31, 3.6, 20.97], [-1.94, 2.54, 18.74], [-1.98, 5.39, 19.09], [-4.64, 4.36, 27.79], [-4.64, 1.47, 27.6], [-3.27, 0.5, 25.42], [-6.01, 5.32, 25.49], [-4.64, 4.36, 23.18], [-4.64, 1.46, 23.18], [-3.34, 0.7, 21.0], [-5.94, 5.15, 20.57], [-4.36, 0.17, 17.98], [-4.61, 3.13, 18.53], [-7.37, 0.5, 27.79], [-7.37, 3.4, 27.6], [-6.0, 2.43, 25.42], [-0.55, 1.46, 25.49], [-7.37, 0.5, 23.18], [-7.37, 3.39, 23.18], [-5.98, 2.25, 20.82], [-0.46, 1.35, 20.83], [-7.82, 0.23, 18.09], [-7.45, 3.17, 18.66]], "relaxed_positions_A": [[-4.09, 0.0, 6.77], [-4.1, 2.89, 6.82], [-2.05, 1.41, 8.08], [-2.05, 4.37, 8.08], [-4.1, 2.9, 9.57], [-4.1, 5.79, 9.57], [-2.05, 4.34, 11.03], [-2.05, 1.45, 11.03], [-4.1, -0.0, 12.46], [-4.09, 2.89, 12.45], [-2.04, 1.48, 13.88], [-2.04, 4.33, 13.89], [-4.08, 2.89, 15.37], [-4.14, 5.79, 15.33], [-2.11, 4.25, 16.7], [-2.05, 1.08, 16.59], [-8.19, 0.0, 6.77], [-0.0, 2.89, 6.82], [-6.14, 1.41, 8.08], [-6.14, 4.37, 8.08], [-0.0, 2.9, 9.57], [-0.0, 5.79, 9.57], [-6.14, 4.34, 11.03], [-6.14, 1.45, 11.03], [-8.19, -0.0, 12.47], [-0.0, 2.9, 12.46], [-6.15, 1.47, 13.92], [-6.16, 4.31, 13.89], [-0.03, 2.91, 15.43], [-8.16, 0.01, 15.37], [-6.14, 4.54, 16.64], [-6.13, 1.63, 16.74], [-1.89, 2.4, 27.91], [-1.89, 5.29, 27.72], [-0.53, 4.32, 25.53], [-3.26, 3.36, 25.6], [-1.89, 2.39, 23.29], [-1.89, 5.29, 23.29], [-0.42, 4.24, 21.04], [-3.26, 3.54, 21.05], [-1.93, 2.47, 18.73], [-1.99, 5.31, 19.12], [-4.62, 4.33, 27.91], [-4.62, 1.43, 27.72], [-3.26, 0.46, 25.53], [-5.99, 5.29, 25.6], [-4.62, 4.32, 23.29], [-4.62, 1.43, 23.29], [-3.33, 0.65, 21.07], [-5.91, 5.13, 20.56], [-4.35, 0.25, 18.01], [-4.58, 3.25, 18.58], [-7.35, 0.47, 27.91], [-7.35, 3.36, 27.72], [-5.99, 2.39, 25.53], [-0.53, 1.43, 25.6], [-7.35, 0.46, 23.29], [-7.35, 3.36, 23.29], [-5.98, 2.23, 20.86], [-0.48, 1.33, 20.89], [-7.82, 0.25, 18.11], [-7.44, 3.22, 18.7]], "largest_force_eV_per_A": 0.028}, "notes_on_the_results": {"warnings": ["The joined cell has rearranged, moving an atom of Mg in MgAg by 1.9 Å, and another search could end elsewhere."]}, "run_times": ["structure search with the learned potential PET-MAD and D3 (62 atoms): 166 s on 16 vCPUs (AMD EPYC).", "r²SCAN+rVV10 relaxation of a slab in our DFT code, 7 runs (30 to 62 atoms): 34 to 167 s each on 16 vCPUs (AMD EPYC, Intel Xeon).", "r²SCAN+rVV10 single point of a slab in our DFT code, 7 runs (30 to 62 atoms): 20 to 239 s each on 16 vCPUs (AMD EPYC, Intel Xeon)."]}